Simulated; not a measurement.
{"material": "A free film of monoclinic (P2₁/c) ZrO2 with (100) faces, 6 layers of cations thick, at its crystal's own lattice, with 2 × (NH3 taken up) on each face of the cell", "series": ["A free film of monoclinic (P2₁/c) ZrO2 with (100) faces, 6 layers of cations thick, at its crystal's own lattice, with both faces ended alike. What changes is the ending.", "A free film of ZrO2 with faces that come from the fluorite cube's {100}, 6 layers of cations thick, at its crystal's own lattice, with 2 × (NH3 taken up) on each face of the cell. What changes is the phase and its face.", "A free film of a compound in the phase monoclinic (P2₁/c) with (100) faces, 6 layers of cations thick, at its crystal's own lattice, with 2 × (NH3 taken up) on each face of the cell. What changes is the compound.", "A free film of monoclinic (P2₁/c) ZrO2 with (100) faces, 6 layers of cations thick, at its crystal's own lattice, with n × (NH3 taken up) on each face of the cell. What changes is the number n."], "method": "Plane-wave PAW DFT in VASP 6.6.1, with static nuclei and a 600 eV cutoff, on a neutral periodic film of Zr12O24H12N4 with 14 Å of vacuum and a dipole correction. It was cut from the crystal's r²SCAN+rVV10 structure (indexed on a cell of 5.130, 5.234 and 5.291 Å at 90.0°, 99.1° and 90.0°), with a face of 5.234 × 5.291 Å at 90.0°. Energies are on a 2×2 k-mesh that is shifted off Γ. Levels are on a 2×2 one with Γ, which can miss a band's edge, and so are HSE06's energies, as differences from r²SCAN+rVV10's. One-shot HSE06 is HSE06's energy and levels on r²SCAN+rVV10's orbitals, without self-consistency. There is no vibrational energy, substrate or electrode. The learned potential PET-MAD, with an electrostatic term of ours, relaxed 630 arrangements of a face on 1 cut of the crystal, with the inside held, and then 41 whole films. With its steps, r²SCAN+rVV10 relaxed 4 structures, and this is the lowest that keeps the phase. The others ended +0.65, +0.66 and +0.67 eV from it. No larger cell was searched, and no other phase unless the film fell into it. Every atom was free, with no symmetry. The other functionals' values are single points on that structure and on its crystal's. By our own marks, a film keeps its phase if at most a twentieth of its middle layers' bonds break, as few are new, and as vectors they lie within 0.42 Å of the crystal's on average. A bond that moves by over 1.2 Å counts as broken.", "known_errors": ["r²SCAN+rVV10's adsorption energies of water, with no vibrations, against 10 heats measured on oxides' powders: 39% off on average (our mark is 25%), and 10 are too large in size; the changes between them are 59% off (mark 50%), and 26 of 33 go the right way. This missed our marks.", "r²SCAN+rVV10's adsorption energies of water and ammonia, with no vibrations, against 6 from thermal desorption off single faces of TiO2 and MgO: 24% off on average (our mark is 25%), and 5 are too large in size; the changes between them are 40% off (mark 50%), and 6 of 6 go the right way. This met our marks.", "r²SCAN+rVV10's surface energies with water, against 7 measured on powders: 62% off on average (our mark is 25%), and 0 are too large in size; the changes between them are 92% off (mark 50%), and 13 of 17 go the right way. This missed our marks.", "The crystals' ionisation energies in HSE06, one-shot or self-consistent, against 9 from photoemission on oxides and GaN: 7% off on average (our mark is 10%), and 3 are too large in size; the changes between them are 71% off (mark 50%), and 24 of 27 go the right way. This missed our marks.", "A search with twice the effort, from another seed, found a lower form, by over 0.02 J/m², in 3 of 34 films with an ending or moved ions that keep their phase. The largest gain was 0.09 J/m², or 8% of their mean surface energy.", "The records give the forms so found, but a film with no such start may have missed as much.", "With hydrogen on the faces, the levels depend on which of several nearly tied arrangements is lowest. In 33 of our first 94 watered films with several forms, those within 0.1 eV of each other differed by over 0.5 eV in the vacuum's step, and by up to 1.9 eV, or 30% of an ionisation energy.", "In PBEsol, Quantum ESPRESSO's energies for each area differ from VASP's by 1.1% on average, in 82 of our bare films.", "On average over the 319 of our bare ZrO2 films that had both, one-shot HSE06 differs from self-consistent HSE06 by 0.2% in the energy for each area, +0.05 eV (+0.6%) in the ionisation energy and +0.12 eV (+2.4%) in the gap."], "doubts": ["Some of these results are doubtful; see the notes after them."], "thickness_at_the_crystal's_density_nm": 1.52, "r²SCAN+rVV10_phase": "Of the 40 bonds that its middle has as cut, it has broken 0, and it has made 0 new. As vectors they lie 0.02 Å from the crystal's. The coordination there is 6.7. So it keeps its phase.", "energies": {"about": "The film's energy over that of its crystal and the gases, for the area of its two faces, so it's their mean. The cell takes up 4 NH3, as free molecules at 0 K.", "surface_energy_J_per_m2": {"r²SCAN+rVV10": 0.459, "r²SCAN": 0.46, "PBEsol": 0.33, "LDA": 0.074, "one-shot HSE06": 0.577, "HSE06": 0.571, "spread_as_percent_of_the_main_value": 110}, "the_compound's_usual_phase": "monoclinic (P2₁/c)", "the_film's_energy_over_that_phase's_crystal_and_the_gases_meV_per_cation": {"r²SCAN+rVV10": 132.4, "r²SCAN": 132.4, "PBEsol": 95.0, "LDA": 21.3, "one-shot HSE06": 166.3, "HSE06": 164.6}, "coverage": "7.22 × (NH3 taken up) per nm²", "energy_of_the_change_from_the_bare_film_eV": {"for": "each (NH3 taken up)", "r²SCAN+rVV10": -1.289, "r²SCAN": -1.099, "PBEsol": -1.095, "LDA": -1.507, "one-shot HSE06": -0.907, "HSE06": -0.91, "methods_agree_on_the_sign": "yes"}}, "r²SCAN+rVV10_stress": {"about": "The film's stress beyond its crystal's, as the mean of its two faces. It's positive where a face would shrink, and x is along the cell's first axis.", "surface_stress_N_per_m": {"xx": -0.36, "yy": 0.34, "xy": 0.0}}, "levels_eV": {"the_top's_vacuum_over_the_bottom's": {"r²SCAN+rVV10": 0.0, "r²SCAN": 0.0, "PBEsol": 0.0, "LDA": 0.0, "HSE06": 0.0}, "about_the_edges": "Against the vacuum beside each face. The film's own edges are its last filled and first empty levels, wherever in the film they lie. The crystal's edges are those of the bulk, placed by the mean potential at the middle layers' cations, so they leave out surface states and confinement.", "the_film's_own_edges": {"r²SCAN+rVV10": {"top": {"ionisation_energy": 4.55, "electron_affinity": 0.46}, "bottom": {"ionisation_energy": 4.54, "electron_affinity": 0.46}, "gap": 4.09}, "one-shot HSE06": {"top": {"ionisation_energy": 5.28, "electron_affinity": 0.56}, "bottom": {"ionisation_energy": 5.28, "electron_affinity": 0.56}, "gap": 4.72}, "HSE06": {"top": {"ionisation_energy": 5.19, "electron_affinity": 0.58}, "bottom": {"ionisation_energy": 5.19, "electron_affinity": 0.58}, "gap": 4.62}}, "the_crystal's_edges": {"r²SCAN+rVV10": {"top": {"ionisation_energy": 4.5, "electron_affinity": 0.35}, "bottom": {"ionisation_energy": 4.49, "electron_affinity": 0.35}, "gap": 4.14}, "one-shot HSE06": {"top": {"ionisation_energy": 5.23, "electron_affinity": -0.09}, "bottom": {"ionisation_energy": 5.23, "electron_affinity": -0.09}, "gap": 5.32}, "HSE06": {"top": {"ionisation_energy": 5.14, "electron_affinity": -0.08}, "bottom": {"ionisation_energy": 5.14, "electron_affinity": -0.08}, "gap": 5.22}}, "change_in_the_crystal's_ionisation_energy_from_the_bare_film_as_the_faces'_mean": {"r²SCAN+rVV10": -3.29, "one-shot HSE06": -3.28, "HSE06": -3.38, "methods_agree_on_the_sign": "yes"}}, "r²SCAN+rVV10_structure": {"about": "Coordinations are Hoppe's effective ones, with their weighted bond lengths. An anion's charge is Bader's, with its hydrogens'. A face's anions are those down to 1.2 Å under its outer layer of cations.", "space_group_within_0.05_A": "P2_1/c", "its_cut_leaves_two_like_faces": true, "the_crystal": {"coordination": 6.7, "bond_A": 2.143, "bader_charge_e": 2.67, "anions": ["4 O on 3 cations at 2.10 Å, -1.31 e", "4 O on 4 cations at 2.21 Å, -1.36 e"]}, "layers_of_cations_from_the_top": {"coordination": [6.5, 6.7, 6.7, 6.7, 6.8, 6.5], "bond_A": [2.157, 2.141, 2.144, 2.144, 2.141, 2.158], "bader_charge_e": [2.61, 2.67, 2.67, 2.67, 2.67, 2.61]}, "spacings_between_them_A": [2.23, 2.806, 2.256, 2.806, 2.231], "their_changes_from_the_crystal's_percent": [-1.4, 0.2, -0.3, 0.2, -1.4], "each_face's_anions_and_any_foreign_ones_inside": {"top": ["2 NH3 on 1 cation at 2.37 Å, +0.04 e", "2 O on 2 cations at 2.05 Å, -1.29 e", "2 O on 4 cations at 2.24 Å, -1.37 e"], "bottom": ["2 NH3 on 1 cation at 2.37 Å, +0.04 e", "2 O on 2 cations at 2.05 Å, -1.29 e", "2 O on 4 cations at 2.24 Å, -1.37 e"]}, "cell_A": [[5.234, 0.0, 0.0], [0.0, 5.291, 0.0], [0.0, 0.0, 32.0]], "fractional_positions": {"H": "0.0788 0.7135 0.7810; 0.4204 0.2134 0.7810; 0.0381 0.4417 0.7568; 0.4613 0.9417 0.7568; 0.3247 0.5898 0.7533; 0.1746 0.0899 0.7532; 0.6770 0.7199 0.2467; 0.8222 0.2200 0.2466; 0.9628 0.8700 0.2444; 0.5362 0.3698 0.2444; 0.9254 0.6015 0.2190; 0.5739 0.1014 0.2190", "N": "0.1300 0.6112 0.7556; 0.3693 0.1113 0.7556; 0.8718 0.6995 0.2447; 0.6274 0.1994 0.2447", "O": "0.8536 0.0842 0.7242; 0.6458 0.5843 0.7242; 0.2645 0.0048 0.6675; 0.2350 0.5048 0.6675; 0.7422 0.9848 0.6481; 0.7573 0.4848 0.6481; 0.1566 0.8984 0.5910; 0.3428 0.3985 0.5909; 0.6550 0.7499 0.5674; 0.8446 0.2500 0.5674; 0.2409 0.6627 0.5085; 0.2586 0.1627 0.5084; 0.7410 0.1395 0.4918; 0.7584 0.6395 0.4917; 0.1549 0.0527 0.4328; 0.3444 0.5527 0.4328; 0.6566 0.9046 0.4093; 0.8429 0.4047 0.4093; 0.2420 0.8185 0.3520; 0.2573 0.3185 0.3520; 0.7644 0.7988 0.3327; 0.7349 0.2987 0.3327; 0.3546 0.7192 0.2761; 0.1448 0.2192 0.2761", "Zr": "0.5634 0.2511 0.6927; 0.9361 0.7511 0.6927; 0.4523 0.7390 0.6231; 0.0473 0.2390 0.6230; 0.9558 0.9071 0.5354; 0.5437 0.4071 0.5354; 0.4557 0.8951 0.4648; 0.0437 0.3951 0.4648; 0.9521 0.0642 0.3771; 0.5472 0.5642 0.3771; 0.0632 0.5525 0.3074; 0.4361 0.0525 0.3074"}}, "notes_on_the_results": {"doubts": ["The first empty level of the film lies so near the vacuum's that it may be a state of the vacuum."]}, "run_times": ["a crystal's r²SCAN+rVV10 relaxation in VASP, with steps from PET-MAD (12 atoms): 274 s on 16 vCPUs (AMD EPYC).", "a search of the faces with the learned potential PET-MAD, 5 runs (36 to 52 atoms): 123 to 325 s each on 16 vCPUs (AMD EPYC, Intel Xeon).", "a film's r²SCAN+rVV10 relaxation in VASP, with steps from PET-MAD, 6 runs (36 to 52 atoms): 450 to 1,826 s each on 16 vCPUs (AMD EPYC, Intel Xeon).", "relaxations with the learned potential PET-MAD, 2 runs (36 to 52 atoms): 18 to 50 s each on 8 vCPUs (AMD EPYC).", "a film's single points in VASP, in r²SCAN+rVV10, r²SCAN, PBEsol and the LDA, with Bader's charges by critic2, 2 runs (36 to 52 atoms): 609 to 707 s each on 16 vCPUs (AMD EPYC).", "a film's one-shot HSE06 single point in VASP, after one in r²SCAN+rVV10, 2 runs (36 to 52 atoms): 437 to 683 s each on 16 vCPUs (AMD EPYC).", "a film's HSE06 single point in VASP, after one in r²SCAN+rVV10, 2 runs (36 to 52 atoms): 2,737 to 3,750 s each on 32 vCPUs (AMD EPYC).", "a crystal's single points in VASP, in r²SCAN+rVV10, r²SCAN, PBEsol and the LDA, with Bader's charges by critic2 (12 atoms): 187 s on 8 vCPUs (AMD EPYC).", "a crystal's one-shot HSE06 single point in VASP, after one in r²SCAN+rVV10, 2 runs (12 atoms): 177 to 197 s each on 8 vCPUs (AMD EPYC).", "a crystal's HSE06 single point in VASP, after one in r²SCAN+rVV10 (12 atoms): 854 s on 16 vCPUs (AMD EPYC).", "a crystal's single points in VASP, in r²SCAN+rVV10, r²SCAN, PBEsol and the LDA, with Bader's charges by critic2 (12 atoms): 179 s on 16 vCPUs (AMD EPYC).", "a crystal's HSE06 single point in VASP, after one in r²SCAN+rVV10 (12 atoms): 1,148 s on 32 vCPUs (AMD EPYC).", "a molecule's r²SCAN+rVV10 relaxation in VASP, and its single points in the other functionals (4 atoms): 344 s on 16 vCPUs (Intel Xeon)."]}